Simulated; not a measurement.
{"formula": "CaFeP2O7", "space_group": "P2_1/c", "property": "refractive index and optical absorption", "method": {"name": "r²SCAN+U by independent particles, moved to HSE06's gap, without excitons, local fields, phonons or spin–orbit coupling", "program": "dft", "known_error": "We have no test on magnets, and in our tests on 54 other crystals with direct gaps over 1.2 eV, it missed the refractive index measured below the gap by 3% on average."}, "notes": ["In a magnet one shift for all transitions is crude, and those within an ion's own shell, which colour many such crystals, are missing.", "The onsets share the error of HSE06's gap. In our tests on 44 magnetic insulators of 3d metals, HSE06 missed the measured gap, mostly an edge of absorption, by 0.7 eV on average, and was usually too wide.", "Coordinates of k are in the reciprocal axes of the conventional cell.", "The remaining notes are on the crystal's structure and ground state.", "In our tests on oxides, the gap in r²SCAN with a U missed measured ones by 0.5 eV on average, and was about as often too wide as too narrow.", "r²SCAN+U can choose the wrong magnetic order, or give one to a crystal that really has none."], "caution": "Some of these results are doubtful; see the notes after them.", "structure": {"cell": {"a": 7.395, "b": 8.741, "c": 9.12, "beta": 117.48}, "sites": [["Ca", "4e", 0.2379, 0.052, 0.3857], ["Fe", "4e", 0.2648, 0.0671, 0.8785], ["P", "4e", 0.0307, 0.7486, 0.9675], ["P", "4e", 0.4616, 0.7314, 0.2701], ["O", "4e", 0.0264, 0.106, 0.6431], ["O", "4e", 0.0542, 0.6085, 0.3844], ["O", "4e", 0.1061, 0.2336, 0.9512], ["O", "4e", 0.2494, 0.6943, 0.1103], ["O", "4e", 0.3867, 0.2382, 0.2982], ["O", "4e", 0.4504, 0.6215, 0.8536], ["O", "4e", 0.4909, 0.5913, 0.3802]], "relaxed_in": "r²SCAN+U (U = 2.5 eV on Fe)", "starting_structure": "a calculated one from the Materials Project"}, "values": {"refractive_index_at_long_wavelengths": 1.68, "electronic_permittivity": 2.83, "refractive_index_at_589_nm": 1.7, "refractive_index_at_589_nm_by_polarisation": {"nearly perpendicular to the ab plane": 1.68, "at 3° from a": 1.7, "along b": 1.71}, "birefringence_at_long_wavelengths": 0.022, "birefringence_at_589_nm": 0.022, "abbe_number": 64, "onset_of_direct_absorption_at_1_per_μm_eV": 5.74, "onset_above_band_gap_eV": 1.62, "onset_of_direct_absorption_at_10_per_μm_eV": 7.27, "direct_absorption_at_589_nm_per_μm": 0, "efficiency_of_an_ideal_solar_cell_0.5_μm_thick_by_direct_absorption_percent": 0.0}, "ground_state": {"method": "r²SCAN+U", "program": "dft", "energy_above_hull_meV_per_atom": 20, "magnetic_order": "antiferromagnetic"}, "notes_on_the_results": {"notes": ["Every transition is moved up by 0.72 eV, which makes the least direct gap 4.15 eV, as in HSE06. The band gap in HSE06 is 4.11 eV, and without phonons nothing is absorbed between the two.", "The transition across r²SCAN+U's least direct gap, at the zone-boundary point k = (0.5, 0.5, −0.5), is forbidden or nearly so: its Kane energy 2|p|²/m is under 0.01 eV. No transition at that point up to 3.0 eV higher has a mean Kane energy of 1 eV.", "Direct absorption that is under 1 per μm, but can still matter in a thick piece, begins at the least direct gap of 4.15 eV.", "Some polarisation reaches 1 per μm at 4.38 eV, but from 4.39 to 5.70 eV none does, and only at 5.99 eV do they all. The first polarisation lies at 27° from a and the last at 9° from a, 36° apart. In between, the strongest absorption falls back to 0.00 per μm, at 4.67 eV.", "A weaker band lies below the main absorption, and the onset at 1 per μm may be either's.", "The remaining notes are on the crystal's structure and ground state.", "The crystal lies 20 meV per atom above another structure of this formula, one from the Materials Project in space group P-1."]}, "run_times": {"this_property": ["HSE06 single point with band energies (44 atoms, 12 k-points, bands at 6 k-points, spin-polarised): 75 s on 16 vCPUs (AMD EPYC).", "r²SCAN+U single point with independent-particle optics (44 atoms, 72 k-points, 315 bands, k·p interpolation between the k-points, spin-polarised): 6.8 min on 16 vCPUs (Intel Xeon).", "r²SCAN+U single point with independent-particle optics (44 atoms, 72 k-points, 1 k-point for the optics, 105 empty bands, spin-polarised): 2.2 min on 16 vCPUs (AMD EPYC).", "Together these used 2.7 vCPU-hours."]}}